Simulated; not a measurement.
{"formula": "Sr2IrPdN", "space_group": "P4/mmm", "property": "optical response and colour of a metal", "method": {"name": "r²SCAN", "program": "dft", "known_error": "In our tests on 21 metals, its reflectance near 633 nm missed the measured one by 4 percentage points in the median, but by 19 to 28 in copper, TiN and AuAl₂, and in an earlier test by 38 in VN."}, "notes": ["The spectrum is that of independent particles, without local fields or spin–orbit coupling. The free electrons' damping isn't calculated, but taken as 0.1 eV. The transitions between bands are smeared by 0.1 eV, and their lifetimes, which would smooth peaks and dips, are left out.", "A reflectance is a flat surface's at normal incidence, and the colour is that of its mirror reflection in daylight. They and ε are means over polarisations. The film is free-standing and has that mean ε, and the sunlight is AM1.5G. The sphere is far smaller than the wavelength, and a value for a range is a mean over photon energy. The dip is the lowest clear local minimum from 390 to 750 nm, and its place is only rough.", "The lowest plasmon is taken as the first energy at which ε₁ rises through zero with an ε₂ under 2, or under 5 if that zero is sharp. The strongest peak of energy loss can lie far higher."], "caution": "Some of these results are doubtful; see the notes after them.", "structure": {"cell": {"a": 5.401, "c": 3.729}, "sites": [["Sr", "2e", 0, 0.5, 0.5], ["Ir", "1a", 0, 0, 0], ["Pd", "1c", 0.5, 0.5, 0], ["N", "1b", 0, 0, 0.5]], "relaxed_in": "r²SCAN", "starting_structure": "a calculated one from the Alexandria database"}, "values": {"unscreened_plasma_energy_of_free_electrons_eV": 4.32, "least_unscreened_plasma_energy_over_polarisations_eV": 1.45, "polarisation_of_plasmon_and_onset": "along c", "lowest_plasmon_eV": 5.11, "interband_onset_eV": null, "reflectance_percent": {"450 nm": 52, "550 nm": 48, "633 nm": 49, "650 nm": 50}, "permittivity_at_633_nm": {"ε1": -0.33, "ε2": 10}, "dip_in_reflectance": {"wavelength_nm": 580, "reflectance_percent": 48}, "interband_ε2": {"0.5 eV": 26, "0.75 eV": 24, "1 eV": 22, "1.25 eV": 16, "1.5 eV": 11, "2 eV": 9.9, "3 eV": 7.2, "5 eV": 3.3}, "plasmonic_quality_−ε1/ε2_at_633_nm": 0.03, "colour_CIELAB": {"L*": 75, "a*": 0, "b*": -3, "C*": 3}, "sunlight_absorbed_by_an_opaque_piece_percent": 45, "daylight_through_a_10_nm_film_percent": 38, "width_of_hyperbolic_range_eV": 0.0, "absorption_of_a_small_sphere_in_water_um2_per_um3": {"400 to 700 nm": 24, "700 to 1350 nm": 6.5}, "mean_interband_ε2_from_800_to_2500_nm": 20}, "ground_state": {"method": "r²SCAN", "program": "dft", "energy_above_hull_meV_per_atom": 30, "magnetic_order": "none"}, "notes_on_the_results": {"notes": ["The free electrons' plasma energy is 4.32 eV (1.5 across c and 7.2 along c). The plasmon is given for light polarised along c, where the crystal conducts best. That polarisation's ε₁ first rises through zero at 4.56 eV, but with an ε₂ of 2.5 that is too damped to count as a plasmon. With such a loss a zero counts only if its width is under a fifth of its energy, and this one's width is 1.01 eV. The lowest zero that is sharp, or has little loss, is the plasmon at 5.11 eV. By axis, the lowest plasmons are: none under 8 eV (a zero at 0.18 eV is too damped) across c and 5.11 eV (a zero at 4.56 eV is too damped) along c.", "For light polarised along c, the ε₂ of the transitions between bands is already over 1 at 0.3 eV, the lowest energy that is looked at, so no onset is given. A clear window, in which it stays under 1 just above the plasmon, is looked for only where the plasmon lies under 5 eV.", "At 633 nm, by axis, ε is 4.4 + 11i across c and −9.7 + 8.1i along c. Depending on the polarisation, it reflects 39% across c and 70% along c, a contrast of 31 points.", "Between 0.5 and 5 eV, a small sphere of it in water absorbs with its most prominent peak at 4.12 eV, where its cross-section for each volume is 79 μm² per μm³ and ε is −1.6 + 3.1i for the polarisation that absorbs most. The sphere's plasmon needs ε₁ near −3.5 and a small ε₂.", "From 0.3 eV, the lowest energy that is looked at, to 2.59 eV, ε₁ is negative for one polarisation and positive for another, and that is the widest of several such stretches. But to count as hyperbolic it has to be larger in size than ε₂ in both, and no such range is 0.05 eV wide. Within that stretch it comes nearest at 0.51 eV, where ε is 16 + 30i across c and −174 + 59i along c.", "Its free electrons move almost only along one direction. Such a metal often opens a gap by a Peierls distortion, which needs a larger cell or less symmetry than the relaxation allows."]}, "run_times": {"this_property": ["r²SCAN single point with independent-particle optics (5 atoms, 512 k-points, 85 bands, k·p interpolation between the k-points): 59 s on 4 vCPUs (AMD EPYC)."]}}